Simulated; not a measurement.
{"formula": "SrAl2O4", "space_group": "P2_1", "property": "the gap, split-off energies, and Rashba and valley splittings of an insulator", "method": {"name": "a study of the band edges with spin–orbit coupling, starting from the crystal as relaxed in r²SCAN", "program": "dft", "settings": {"functional": "r2SCAN"}, "run_in": "r²SCAN with spin–orbit coupling", "as_run": ["The DFT code calculated the crystal again in r²SCAN with spin–orbit coupling, self-consistently and with no atom moved."], "in_general": "The DFT code finds the band edges self-consistently with spin–orbit coupling, on the ground state's structure. A Rashba or other linear coefficient is half the slope at which the spins' branches part, from where time reversal joins them. In r²SCAN, split-off energies lie typically 5% under the measurements in Carrier and Wei (arXiv:cond-mat/0403409). One giant Rashba splitting matches Sakano's photoemission (arXiv:1205.3005). The gaps are too narrow. The DFT code gives the levels and spins. Our own scripts take their differences and slopes, and take the crystal field out of a split-off energy by Hopfield's model."}, "notes": ["The DFT code calculated the crystal again in r²SCAN with spin–orbit coupling, self-consistently and with no atom moved."], "structure": {"cell": {"a": 5.164, "b": 8.808, "c": 8.445, "beta": 93.5}, "sites": [["Sr", "2a", 0.199, 0, 0.0303], ["Sr", "2a", 0.2516, 0.9929, 0.4898], ["Al", "2a", 0.2, 0.323, 0.32], ["Al", "2a", 0.2222, 0.3247, 0.7082], ["Al", "2a", 0.2713, 0.6547, 0.2], ["Al", "2a", 0.2883, 0.662, 0.8099], ["O", "2a", 0.0623, 0.1985, 0.8287], ["O", "2a", 0.0979, 0.8276, 0.7941], ["O", "2a", 0.1016, 0.5093, 0.7322], ["O", "2a", 0.1181, 0.275, 0.5131], ["O", "2a", 0.3439, 0.5027, 0.3282], ["O", "2a", 0.3541, 0.6064, 0.0082], ["O", "2a", 0.4083, 0.1769, 0.2687], ["O", "2a", 0.4369, 0.8218, 0.2639]], "relaxed_in": "r²SCAN", "starting_structure": "a measured one from the Crystallography Open Database"}, "values": {"band_gap_with_spin–orbit_coupling_in_r²SCAN_in_eV": 4.92, "split-off_energy_of_the_valence_edge_in_r²SCAN_in_eV": null, "spin_splitting_at_the_valence_edge_in_r²SCAN_in_meV": 0, "linear_coefficient_of_the_valence_edge's_spin_splitting_in_r²SCAN_in_eV_Å": 0.01, "share_of_Rashba's_pattern_in_the_valence_edge's_spins_in_r²SCAN_in_%": 0, "share_of_the_valence_edge's_spins_on_one_axis_in_r²SCAN_in_%": null, "overall_share_of_the_valence_edge's_spins_on_one_axis_in_r²SCAN_in_%": null, "split-off_energy_of_the_conduction_edge_in_r²SCAN_in_eV": null, "spin_splitting_at_the_conduction_edge_in_r²SCAN_in_meV": 0, "linear_coefficient_of_the_conduction_edge's_spin_splitting_in_r²SCAN_in_eV_Å": 0.01, "share_of_Rashba's_pattern_in_the_conduction_edge's_spins_in_r²SCAN_in_%": 0, "share_of_the_conduction_edge's_spins_on_one_axis_in_r²SCAN_in_%": null, "overall_share_of_the_conduction_edge's_spins_on_one_axis_in_r²SCAN_in_%": null, "valley_splitting_of_the_valence_edge_in_r²SCAN_in_meV": 0}, "notes_on_the_results": {"notes": ["Band gap with the coupling: 4.92 eV, indirect, from the zone-boundary point k = (0.5, 0, 0) to Γ, against 4.92 eV without it. At the conduction edge's k-point the direct gap is only 84 meV wider. Here k is in the reciprocal axes of the conventional cell.", "Without the coupling, neither edge is a threefold level that lies clear of the other bands, so no split-off energy is given.", "Spins at the valence edge: the band's two branches lie within 1 meV of each other. Near the zone-boundary point k = (0.5, 0, 0) they have no splitting that is linear in k, or one with a coefficient under 0.05 eV Å. The fit gives about 0.008, which is too small for this tool to resolve.", "Spins at the conduction edge: the band's two branches lie within 1 meV of each other. Near Γ they have no splitting that is linear in k, or one with a coefficient under 0.05 eV Å. The fit gives about 0.006, which is too small for this tool to resolve."]}, "run_times": {"this_calculation": ["r²SCAN+SOC single point with band energies (28 atoms, 24 k-points, with a search for the band edges over many further k-points): 2.0 min on 16 vCPUs (Intel Xeon)."]}}